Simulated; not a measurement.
{"material": "amorphous SiO₂/largely crystalline HfO₂ with an oxide layer of 50% Dy and 50% Ga", "family": "dipole layers between amorphous silica and largely crystalline hafnia", "design": {"dopant": "Ga", "codopant": "Dy", "share": 50}, "added_cations_1e14_per_cm2": {"Dy": 3.63, "Ga": 3.63}, "method": "Learned potentials made this structure. NEP89 quenched the two films, and PET-MAD relaxed them, and then, with every mass set to 25 u, melted the middle of the stack at 5000 K, held it at 3200 K for 4.5 ps, cooled it to 1400 K in 9 ps and then to 100 K, and relaxed it. r²SCAN in our DFT code at 500 eV (PAW, Γ point, dipole correction) then relaxed it for up to 12 steps, towards 0.12 eV/Å. Atoms tagged 0 stayed where the potentials put them, and those tagged 2 moved as one body. The undoped stacks' and crystalline oxides' values were calculated beforehand in our DFT code, with the same PAW files. A threshold shift is the vacuum step of a blank, which is the same stack with a layer of HfO₂, less this stack's. The learned potential is poor for open 4f shells, so it melted Y in place of Dy, and only the DFT relaxation tells the two apart. There Dy is trivalent, with its 4f electrons held in the core, so their levels are left out of the gap.", "check_against_measurements": "This method missed its check: for six elements, differences between mean shifts were 0.32 V off, where 0.25 was allowed and predicting no change gives 0.44. That supports a large change's direction, and not its size. The other quantities are unchecked. Measured with Dy alone, in other stacks: about −0.25 V from a 1 nm cap, of which an unknown share reached the interface (Van Elshocht et al., Journal of Vacuum Science and Technology B 27, 209, 2009). No measured shift was compared for Ga.", "limits": "There is no silicon channel, gate metal or fixed charge, and the layer was put at the interface by hand. The potentials have no explicit long-range electrostatics. PET-MAD's energies favour large dipoles more than r²SCAN's do, so it probably exaggerates differences between layers. The slab's free faces can set its gap. The melt's height is fixed by an assumed volume for each oxide, which the added thickness mostly repeats.", "note": "This is one small glass. Its step scatters from glass to glass by 0.6 to 1.2 V, depending on the layer, so only the mean of many is a prediction. A state's shares are as our DFT code divides it among the atoms, and another division would give other shares.", "caution": "Some of these results are doubtful; see the notes after them.", "zero_of_the_shifts": "The blank only adds HfO₂ to HfO₂, which should shift nothing, yet its vacuum step lies 0.26 ± 0.05 V from that of the stack with no layer, for an unknown cause. So the zero of these shifts is unsure by about that much, and those from the blank were mostly more negative than the measured ones. This layer's mean shift is negative from the blank and positive from the stack with no layer, so the calculation doesn't show which way it moves a threshold.", "threshold_shift_of_all_cells_V": {"mean": -0.204, "standard_error": 0.069, "cells": 127, "mean_from_the_stack_with_no_layer": 0.061}, "r2SCAN": {"vacuum_step_hafnia_less_silica_eV": -1.317, "slab_gap_eV": 3.952, "highest_filled_state_shares": {"O": 0.96, "Si": 0.01, "Hf": 0.02, "Ga": 0.0, "Dy": 0.01}, "lowest_empty_state_shares": {"O": 0.58, "Si": 0.23, "Hf": 0.04, "Ga": 0.05, "Dy": 0.1}, "threshold_shift_V": 0.29, "largest_force_left_eV_per_angstrom": 0.049, "dopants": {"Dy": {"effective_coordination_number": 5.03, "oxygen_bond_angstrom": 2.256, "share_of_its_oxygens_on_Si": 0.33, "share_of_its_oxygens_on_Hf": 0.56}, "Ga": {"effective_coordination_number": 3.97, "oxygen_bond_angstrom": 1.857, "share_of_its_oxygens_on_Si": 0.17, "share_of_its_oxygens_on_Hf": 0.58}}, "Si_O_Si_bridges": 43, "oxygens_on_one_Si": 9, "O_O_bonds": 0}, "structure_from_the_learned_potentials": {"cell_angstrom": [10.5, 10.5, 29.0], "elements": "O Si O Si O O O O O O Si O Si O O O O Si O Si O O O Si O O Si O O O O Si Si Si O O Si O Si O O O O O O O Si Si Si O Si O Si Si O Si O O O O Si O Si Si O O O O O O Si O O Hf O O O O O O O Hf O O Hf O O Hf Hf Hf Hf O O O O O Hf O O O O O Hf O Hf Hf Hf O Hf O Hf Hf O O O Hf O Hf Hf O O O O Hf O O O O O O Hf O O Hf O O Hf O O Hf Hf O O O O O O O O Ga Ga O Dy O O O Dy O O Ga Dy O Dy Ga", "tags": "10001100010110110101101110011001111100011100111000100111100001000000010011211212221112221112221121211221212112211211211221221222211222112112221111111111111111111111", "positions_angstrom": [[1.12, 3.559, 10.2], [8.499, 0.38, 6.539], [6.005, 5.307, 8.131], [9.253, 5.872, 7.074], [4.986, 2.217, 11.884], [6.587, 3.805, 10.407], [2.183, 1.842, 8.32], [8.112, 10.235, 7.982], [0.698, 2.908, 6.399], [6.537, 8.905, 9.467], [9.8, 2.844, 7.246], [0.107, 6.084, 10.164], [0.988, 2.071, 9.444], [5.594, 0.103, 7.513], [2.703, 5.75, 10.661], [9.838, 10.469, 12.434], [1.512, 9.627, 7.988], [6.649, 7.823, 10.695], [10.091, 1.973, 8.583], [9.515, 7.254, 9.866], [4.3, 3.866, 9.815], [7.318, 10.379, 5.527], [6.285, 0.84, 9.987], [4.092, 6.275, 11.373], [6.694, 8.402, 12.197], [7.854, 5.862, 6.242], [1.434, 7.113, 6.225], [1.731, 9.422, 11.965], [2.938, 8.515, 9.904], [1.994, 0.681, 5.959], [9.397, 4.352, 7.613], [3.43, 8.77, 17.13], [0.361, 9.951, 11.235], [1.226, 5.095, 10.775], [2.533, 7.755, 16.24], [5.349, 6.812, 10.491], [5.011, 2.874, 6.324], [5.503, 6.865, 6.024], [4.252, 7.87, 6.032], [8.091, 7.044, 10.592], [4.353, 10.141, 11.51], [0.842, 0.805, 10.446], [9.069, 6.907, 8.338], [4.816, 9.271, 5.316], [10.168, 8.738, 10.317], [3.622, 7.596, 12.24], [5.115, 3.679, 11.229], [2.5, 8.381, 8.38], [2.096, 2.129, 6.715], [8.59, 2.023, 6.517], [3.205, 8.983, 11.442], [5.71, 4.23, 5.743], [5.738, 3.947, 9.008], [0.026, 6.238, 13.35], [0.844, 5.264, 12.399], [5.597, 0.722, 11.488], [0.14, 5.773, 14.852], [1.685, 7.072, 7.844], [0.053, 6.23, 6.106], [9.991, 10.393, 6.233], [1.025, 9.971, 6.458], [5.912, 2.263, 15.013], [6.66, 10.376, 8.694], [6.28, 5.552, 6.53], [3.852, 8.416, 7.498], [5.303, 1.534, 5.442], [3.381, 3.003, 6.29], [5.571, 2.79, 7.869], [1.128, 8.597, 5.63], [4.698, 4.947, 12.168], [5.718, 0.02, 5.89], [2.946, 6.941, 5.539], [1.103, 0.125, 19.969], [7.673, 9.185, 17.882], [6.373, 9.008, 21.864], [4.784, 9.025, 16.191], [2.607, 5.269, 18.061], [6.371, 3.762, 21.866], [2.406, 2.661, 18.854], [8.124, 3.436, 23.676], [8.123, 8.687, 23.677], [4.621, 4.876, 22.159], [3.59, 8.006, 18.568], [0.285, 1.335, 15.178], [9.697, 0.832, 19.548], [9.872, 9.01, 21.861], [1.13, 0.993, 23.624], [8.122, 10.124, 22.151], [1.012, 3.897, 18.218], [3.002, 0.822, 19.495], [8.203, 3.648, 18.517], [9.875, 1.035, 21.67], [4.624, 0.993, 23.623], [2.869, 3.763, 21.866], [3.459, 4.005, 14.534], [6.364, 0.287, 17.733], [4.623, 10.123, 22.152], [6.119, 7.869, 18.256], [1.12, 3.433, 23.684], [8.411, 7.656, 19.189], [3.418, 0.836, 14.778], [6.372, 6.286, 21.674], [2.872, 7.539, 23.256], [1.36, 3.702, 16.265], [2.872, 2.286, 23.251], [4.292, 3.728, 18.373], [9.872, 2.289, 23.252], [0.993, 7.613, 19.452], [2.195, 2.377, 14.813], [1.118, 8.686, 23.678], [1.122, 4.874, 22.159], [9.943, 6.459, 19.57], [4.527, 2.294, 19.837], [2.875, 1.04, 21.664], [8.009, 10.19, 19.943], [2.692, 6.612, 19.567], [4.618, 3.434, 23.68], [6.622, 6.369, 19.409], [4.78, 0.728, 16.157], [9.875, 3.758, 21.865], [8.115, 0.996, 23.621], [6.279, 3.111, 18.376], [1.128, 6.246, 23.628], [1.121, 10.126, 22.151], [8.184, 5.088, 20.059], [2.877, 6.289, 21.672], [2.871, 9.014, 21.869], [9.872, 6.285, 21.674], [8.124, 6.245, 23.63], [1.049, 5.042, 20.054], [6.25, 1.264, 19.558], [6.37, 1.036, 21.665], [4.623, 8.683, 23.677], [6.373, 7.537, 23.256], [3.182, 10.378, 17.566], [8.574, 2.969, 16.57], [9.872, 7.542, 23.253], [4.731, 5.39, 19.788], [7.758, 8.27, 16.042], [6.37, 2.288, 23.249], [8.124, 4.875, 22.156], [4.622, 6.243, 23.634], [4.679, 10.326, 20.07], [10.113, 2.569, 18.66], [9.853, 5.201, 17.907], [8.117, 0.426, 14.943], [1.338, 2.424, 13.068], [6.703, 5.202, 14.895], [4.634, 5.136, 16.616], [5.228, 4.01, 15.192], [9.262, 1.244, 16.176], [9.276, 0.092, 17.644], [5.969, 6.976, 16.226], [4.087, 2.423, 16.871], [9.647, 7.477, 13.039], [8.758, 2.794, 13.503], [2.48, 5.606, 15.83], [7.224, 5.484, 17.667], [8.067, 2.187, 19.887], [10.224, 1.666, 13.37], [8.675, 4.928, 15.744], [6.719, 0.514, 12.658], [8.159, 9.179, 13.532], [7.304, 1.782, 13.927]]}, "structure_after_r2SCAN": {"cell_angstrom": [10.5, 10.5, 29.0], "elements": "O Si O Si O O O O O O Si O Si O O O O Si O Si O O O Si O O Si O O O O Si Si Si O O Si O Si O O O O O O O Si Si Si O Si O Si Si O Si O O O O Si O Si Si O O O O O O Si O O Hf O O O O O O O Hf O O Hf O O Hf Hf Hf Hf O O O O O Hf O O O O O Hf O Hf Hf Hf O Hf O Hf Hf O O O Hf O Hf Hf O O O O Hf O O O O O O Hf O O Hf O O Hf O O Hf Hf O O O O O O O O Ga Ga O Dy O O O Dy O O Ga Dy O Dy Ga", "tags": "10001100010110110101101110011001111100011100111000100111100001000000010011211212221112221112221121211221212112211211211221221222211222112112221111111111111111111111", "positions_angstrom": [[1.165, 3.466, 10.198], [8.499, 0.38, 6.539], [6.005, 5.307, 8.131], [9.253, 5.872, 7.074], [5.063, 2.205, 11.902], [6.594, 3.842, 10.408], [2.183, 1.842, 8.32], [8.112, 10.235, 7.982], [0.698, 2.908, 6.399], [6.53, 8.914, 9.494], [9.8, 2.844, 7.246], [0.048, 5.922, 10.207], [0.986, 1.997, 9.442], [5.594, 0.103, 7.513], [2.704, 5.739, 10.524], [9.711, 10.137, 12.267], [1.512, 9.627, 7.988], [6.593, 7.742, 10.633], [10.091, 1.973, 8.583], [9.538, 7.158, 9.866], [4.31, 3.815, 9.825], [7.318, 10.379, 5.527], [6.244, 0.886, 9.91], [4.076, 6.259, 11.27], [6.489, 8.127, 12.185], [7.854, 5.862, 6.242], [1.434, 7.113, 6.225], [1.715, 9.36, 11.941], [2.939, 8.496, 9.891], [1.994, 0.681, 5.959], [9.397, 4.352, 7.613], [3.204, 7.85, 16.748], [0.363, 9.81, 11.145], [1.277, 5.004, 10.728], [2.273, 6.898, 15.832], [5.319, 6.728, 10.327], [5.011, 2.874, 6.324], [5.503, 6.865, 6.024], [4.252, 7.87, 6.032], [8.105, 7.07, 10.613], [4.299, 10.165, 11.409], [0.803, 0.685, 10.372], [9.069, 6.907, 8.338], [4.816, 9.271, 5.316], [10.281, 8.587, 10.199], [3.647, 7.564, 12.163], [5.136, 3.671, 11.24], [2.5, 8.381, 8.38], [2.096, 2.129, 6.715], [8.59, 2.023, 6.517], [3.199, 8.967, 11.429], [5.71, 4.23, 5.743], [5.738, 3.947, 9.008], [0.077, 5.885, 13.336], [1.06, 5.083, 12.383], [5.578, 0.695, 11.406], [-0.063, 5.145, 14.705], [1.685, 7.072, 7.844], [0.053, 6.23, 6.106], [9.991, 10.393, 6.233], [1.025, 9.971, 6.458], [5.752, 1.449, 14.932], [6.66, 10.376, 8.694], [6.28, 5.552, 6.53], [3.852, 8.416, 7.498], [5.303, 1.534, 5.442], [3.381, 3.003, 6.29], [5.571, 2.79, 7.869], [1.128, 8.597, 5.63], [4.652, 4.956, 12.136], [5.718, 0.02, 5.89], [2.946, 6.941, 5.539], [0.872, -0.818, 19.633], [7.468, 8.283, 17.581], [6.134, 8.055, 21.513], [4.57, 8.113, 15.841], [2.394, 4.336, 17.717], [6.131, 2.809, 21.514], [2.151, 1.728, 18.529], [7.884, 2.482, 23.325], [7.884, 7.734, 23.326], [4.382, 3.923, 21.808], [3.358, 7.042, 18.167], [0.24, 0.517, 15.008], [9.476, -0.086, 19.229], [9.632, 8.057, 21.509], [0.89, 0.04, 23.272], [7.882, 9.172, 21.799], [0.776, 2.983, 17.887], [2.758, -0.112, 19.153], [7.941, 2.746, 18.155], [9.636, 0.082, 21.318], [4.384, 0.04, 23.272], [2.63, 2.81, 21.515], [3.355, 3.185, 14.234], [6.153, -0.632, 17.406], [4.384, 9.17, 21.8], [5.915, 6.961, 17.886], [0.881, 2.48, 23.332], [8.179, 6.73, 18.86], [3.338, -0.045, 14.38], [6.133, 5.333, 21.323], [2.632, 6.586, 22.904], [1.134, 2.906, 15.922], [2.632, 1.334, 22.9], [4.051, 2.798, 18.04], [9.633, 1.336, 22.9], [0.762, 6.653, 19.086], [2.155, 1.549, 14.618], [0.878, 7.734, 23.326], [0.883, 3.921, 21.807], [9.697, 5.517, 19.223], [4.283, 1.352, 19.486], [2.635, 0.087, 21.312], [7.77, 9.271, 19.601], [2.464, 5.678, 19.217], [4.378, 2.48, 23.328], [6.381, 5.452, 19.045], [4.57, -0.177, 15.858], [9.636, 2.806, 21.513], [7.876, 0.044, 23.27], [6.017, 2.166, 18.006], [0.889, 5.293, 23.276], [0.882, 9.173, 21.799], [7.94, 4.164, 19.719], [2.637, 5.336, 21.32], [2.631, 8.061, 21.518], [9.632, 5.332, 21.322], [7.885, 5.292, 23.278], [0.817, 4.102, 19.7], [6.021, 0.34, 19.222], [6.131, 0.083, 21.314], [4.384, 7.73, 23.326], [6.134, 6.584, 22.904], [2.959, 9.452, 17.212], [8.356, 2.031, 16.282], [9.633, 6.589, 22.902], [4.484, 4.44, 19.452], [7.562, 7.5, 15.685], [6.131, 1.335, 22.898], [7.885, 3.922, 21.805], [4.383, 5.29, 23.282], [4.44, 9.386, 19.713], [9.9, 1.599, 18.26], [9.599, 4.247, 17.577], [8.058, -0.256, 14.754], [1.202, 1.911, 12.952], [6.572, 4.309, 14.562], [4.461, 4.276, 16.334], [5.089, 3.187, 14.921], [9.244, 0.38, 16.036], [9.139, -0.906, 17.357], [5.845, 6.095, 15.859], [3.701, 1.506, 16.501], [9.788, 7.156, 12.976], [8.685, 2.326, 13.605], [2.319, 4.731, 15.518], [6.976, 4.567, 17.348], [7.841, 1.271, 19.523], [10.114, 1.162, 13.31], [8.598, 3.912, 15.272], [6.729, 0.275, 12.442], [8.131, 8.565, 13.42], [7.245, 1.196, 13.934]]}, "notes_on_the_results": {"known_limit": "Where our DFT code holds a lanthanide's 4f shell in the core, it uses pslibrary's PAW files with an added f projector. That projector was set by agreement with VASP, so a repeat in VASP isn't wholly independent. "}, "run_times": ["melt and quench of 2 cells with the learned potential PET-MAD, 64 runs (164 atoms): 2,379 to 7,115 s each on 4 vCPUs (AMD EPYC, Intel Xeon).", "r²SCAN relaxation in our DFT code, 128 runs (164 atoms): 133 to 1,207 s each on 16 vCPUs (AMD EPYC, Intel Xeon).", "HSE06 single point in our DFT code, 4 runs (164 atoms): 446 to 975 s each on 16 vCPUs (AMD EPYC, Intel Xeon)."]}